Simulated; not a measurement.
{"formula": "Ba2YBiO6", "space_group": "Fm-3m", "property": "dielectric response", "method": {"name": "r²SCAN perturbation theory, at 0 K", "program": "dft", "known_error": "In our tests of r²SCAN on salts of Pb or Bi, without spin–orbit coupling, no electronic permittivity under 10 was compared with a measurement."}, "notes": ["The indices and the reflectance, at normal incidence, hold well below the gap and above the vibrations, and the polarisability is by Clausius and Mossotti's relation.", "Tensors have x along a and y in the plane of a and b, and a Born tensor is that of the atom at its site's listed position, with a row for each direction of the field.", "The listed frequencies are harmonic, at Γ and transverse, with each degenerate set given once, and a negative one is imaginary. Stability away from Γ wasn't calculated.", "The remaining notes are on the crystal's structure and ground state.", "A real form can lie above another if it is made at high pressure or temperature. DFT can also misrank two forms, as r²SCAN puts rutile above anatase, and hcp Co above bcc.", "The gap in r²SCAN is typically 20 to 30% too narrow, by our tests."], "caution": "Some of these results are doubtful; see the notes after them.", "values": {"static_permittivity": null, "electronic_permittivity": 4.31, "ionic_permittivity": null, "refractive_index": 2.08, "principal_refractive_indices": [2.077, 2.077, 2.077], "birefringence": 0.0, "reflectance_below_the_gap": 0.123, "electronic_polarisability_Å3_per_formula_unit": 20.0, "static_permittivity_tensor": null, "electronic_permittivity_tensor": [[4.31, 0, 0], [0, 4.31, 0], [0, 0, 4.31]], "born_charges_e": [{"site": "Ba", "mean": 2.7}, {"site": "Y", "mean": 4.48}, {"site": "Bi", "mean": 4.84}, {"site": "O", "mean": -2.45, "tensor": [[-3.5, 0, 0], [0, -1.93, 0], [0, 0, -1.93]]}], "infrared_active_frequencies_cm-1": [80, 215, 252, 577], "permittivity_that_each_adds": null, "other_optical_frequencies_cm-1": [-103, 83, 181, 322, 549, 719], "highest_polar_longitudinal_frequency_cm-1": 676}, "structure": {"cell": {"a": 8.604}, "sites": [["Ba", "8c", 0.25, 0.25, 0.25], ["Y", "4a", 0, 0, 0], ["Bi", "4b", 0.5, 0.5, 0.5], ["O", "24e", 0.2571, 0, 0]], "relaxed_in": "r²SCAN", "starting_structure": "a measured one from the Crystallography Open Database"}, "ground_state": {"method": "r²SCAN", "program": "dft", "energy_above_hull_meV_per_atom": 7, "magnetic_order": "none"}, "notes_on_the_results": {"notes": ["The static permittivity is too unsure to count as a result. A vibration at Γ is imaginary, at 103i cm⁻¹, so in r²SCAN the crystal would distort, unless zero-point motion or heat holds it. The ions' response holds only at a minimum. Moving the atoms along the vibration at 103i cm⁻¹ would lower the space group to I4/m, R-3 or C2/m, or further, depending on how its components are combined. As calculated, the static permittivity would be 34.7.", "The lowest optical vibration's kinetic energy is 100% O, and the highest one's 100% O.", "The structure's symmetry forbids piezoelectricity.", "The remaining notes are on the crystal's structure and ground state.", "The crystal lies 7 meV per atom above another structure of this formula, one built by analogy with a form of Ba₂TbBiO₆, in space group C2/m."]}, "run_times": {"this_property": ["r²SCAN DFPT Γ-point phonons, permittivity and Born charges with their ground state (10 atoms, 5×5×5 k-mesh, 5×5×5 k-mesh for the density and further k-points of its own for the field's response): 21 s on 16 vCPUs (AMD EPYC)."]}}